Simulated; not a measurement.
{"formula": "TaCo2Zn", "space_group": "Fm-3m", "property": "orbital make-up of the electronic states", "method": {"name": "r²SCAN, with Löwdin's projections of the states", "program": "our DFT code", "known_error": "In our tests on 61 crystals, our DFT code and VASP agreed within 0.05 eV on a centre and 1 point on a share nine times in ten, but another choice of orbitals often changes a share by 10 to 60% of itself, and typically moves a centre by 0.1 eV, or by 0.3 for an early metal's d and 0.7 for a metal's p."}, "notes": ["Our DFT code projects the states on free atoms' orbitals, made orthogonal by Löwdin's method, and our own script averages over energy, so counts and shares are approximate.", "A shell's centre is the mean energy of the middle 80% of its filled states, over all its element's atoms, and its marks are the means around their 10% and 90% points. Its count includes its share of the bonds, so a formally empty shell has one too.", "In our tests against measurement (in arXiv:1505.05245 and arXiv:2007.11150), r²SCAN put the d states of Zn and Cd 1.6 to 3.2 eV too high.", "Energies are from the Fermi level, and states are counted down to −12 eV, or −17 for Ta 5d and Zn 3d. A shell may have gaps between its marks, so its centre is a mean and needn't be a level. Weight in a distant band can pull a mark far out, and the centre too.", "Densities of states are of both spins, and are converged to about 5%, except beside narrow peaks and in dips. Those at the Fermi level are averaged over about 0.1 eV, so beside a steep edge they take in its tail.", "The rest of the states lies in shells that aren't named, such as most elements' outer s, or in no orbital, as between the atoms. Most metals' empty p shells aren't projected on, so their neighbours' counts and shares take in part of that weight.", "These states are calculated without spin–orbit coupling, which would split Ta 5d.", "The remaining notes are on the crystal's structure and ground state.", "r²SCAN can give a metal moments that are too large, or that the real one lacks, and can choose the wrong order."], "caution": "The crystal's structure or ground state is in some doubt; see the notes after the results.", "structure": {"cell": {"a": 5.904}, "sites": [["Ta", "4a", 0, 0, 0], ["Co", "8c", 0.25, 0.25, 0.25], ["Zn", "4b", 0.5, 0.5, 0.5]], "relaxed_in": "r²SCAN", "starting_structure": "a calculated one from the Materials Project"}, "values": {"filled_shells": {"Ta 5d": {"electrons_per_atom": 4.3, "centre_eV": -3.11, "lower_mark_eV": -6.0, "upper_mark_eV": -1.2}, "Co 3d": {"electrons_per_atom": 7.9, "centre_eV": -2.55, "lower_mark_eV": -4.2, "upper_mark_eV": -1.3}, "Zn 3d": {"electrons_per_atom": 9.9, "centre_eV": -7.44, "lower_mark_eV": -7.6, "upper_mark_eV": -6.8}}, "states_at_the_fermi_level_per_eV_per_atom": 0.27, "mean_states_per_eV_per_atom_in_ranges_from_the_fermi_level": {"−1.5 to 0 eV": 0.57, "−0.3 to 0 eV": 0.25, "0 to 0.3 eV": 0.35, "0 to 1.5 eV": 0.61}, "shares_at_the_fermi_level_percent": {"Co 3d": 50, "Ta 5d": 29, "Zn 3d": 1, "the rest": 21}, "states_at_the_fermi_level_per_eV_per_atom_of_its_element": {"Ta 5d": 0.31, "Co 3d": 0.27, "Zn 3d": 0.011}}, "ground_state": {"method": "r²SCAN", "program": "our DFT code", "energy_above_hull_meV_per_atom": 0, "magnetic_order": "antiferromagnetic"}, "notes_on_the_results": {"notes": ["Within 1.5 eV of the Fermi level the density of states, per eV and atom and averaged over about 0.1 eV, is highest (2.09) at the lower end of that range. Within 1.5 eV of the Fermi level it is lowest (0.24) at −0.20 eV.", "The remaining notes are on the crystal's structure and ground state.", "In its magnetic order, a distortion strains the crystal by up to 2.5%, which is averaged out in the structure that is given."]}, "run_times": {"this_property": ["Our DFT code, r²SCAN single point with density of states (8 atoms, 486 k-points, 3,072-point k-mesh for the density of states, spin-polarised): 34 s on 16 vCPUs (AMD EPYC)."]}}